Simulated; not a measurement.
{"formula": "YCrO3", "space_group": "R-3c", "property": "phonon spectrum", "method": {"name": "harmonic phonons by finite displacements in r²SCAN+U", "program": "Our DFT code for the forces and phonopy 4.13 for the interpolation, with our own scripts for the force constants and sums", "known_error": "In our tests of r²SCAN, 11 of 136 crystals with a measured structure had an imaginary mode, and in 7 crystals whose lowest mode was at 20i to 73i cm⁻¹, VASP's lay within 9 cm⁻¹ of it."}, "notes": ["The force constants are from frozen waves at 4 distinct wavevectors, on a superlattice that is at least 10 Å across.", "The LO–TO splitting is from Born charges and ε∞ found by perturbation theory in our DFT code with PBEsol+U, on the crystal as relaxed in PBEsol+U, with a U of 2.8 eV on Cr, so the longitudinal modes and the highest frequency are less sure than the rest.", "The zone's boundary is listed only where a wave doubles the cell.", "The dispersion's lines are in the reciprocal axes of the conventional cell, and run from Γ up to the wave that doubles the primitive cell. A point with * is interpolated, which is least sure for the lowest branches, and can make a real mode imaginary. At ζ = 0 the longitudinal modes have their shift for that direction.", "A negative frequency is an imaginary one.", "Wavevectors q are in the reciprocal axes of the conventional cell.", "The remaining notes are on the crystal's structure and ground state.", "In our tests on oxides, the gap in r²SCAN with a U missed measured ones by 0.5 eV on average, and was about as often too wide as too narrow.", "r²SCAN+U can choose the wrong magnetic order, or give one to a crystal that really has none."], "caution": "Some of these results are doubtful; see the notes after them.", "values": {"has_imaginary_modes": true, "most_imaginary_frequency_cm-1": -81, "most_imaginary_at": "Γ", "highest_frequency_cm-1": 755, "optical_frequencies_at_gamma_cm-1": [-81, -20, -20, 63, 123, 123, 257, 257, 288, 288, 328, 379, 382, 386, 386, 420, 462, 462, 502, 502, 517, 572, 614, 614, 614, 614, 751], "frequencies_at_zone_boundary_cm-1": {"q = (0, 1/2, 1)": [-61, 60, 101, 121, 127, 141, 176, 176, 203, 209, 241, 271, 274, 278, 316, 364, 392, 426, 441, 451, 483, 501, 548, 564, 588, 597, 607, 613, 712, 735], "q = (1/2, 0, 1/2)": [14, 14, 78, 78, 123, 123, 137, 137, 193, 193, 270, 270, 330, 330, 334, 334, 368, 368, 442, 442, 490, 490, 564, 564, 602, 602, 615, 615, 749, 749], "q = (0, 0, 3/2)": [93, 93, 93, 93, 112, 112, 225, 225, 225, 225, 266, 266, 338, 338, 338, 338, 368, 368, 485, 485, 485, 485, 496, 496, 613, 613, 613, 613, 736, 736]}, "dispersion_cm-1": {"(ζ, 0, 0)": {"ζ = 0": [-81, -20, -20, 0, 0, 0, 63, 123, 177, 257, 257, 288, 289, 328, 379, 382, 386, 388, 420, 462, 502, 502, 517, 550, 572, 614, 614, 614, 734, 751], "ζ = 3/4*": [64, 69, 98, 103, 124, 134, 151, 182, 190, 222, 240, 297, 310, 330, 334, 356, 358, 402, 439, 459, 483, 492, 531, 548, 598, 608, 612, 616, 730, 743], "ζ = 3/2": [-61, 60, 101, 121, 127, 141, 176, 176, 203, 209, 241, 271, 274, 278, 316, 364, 392, 426, 441, 451, 483, 501, 548, 564, 588, 597, 607, 613, 712, 735]}, "(ζ, ζ, 0)": {"ζ = 0": [-81, -20, -20, 0, 0, 0, 63, 123, 177, 257, 257, 288, 289, 328, 379, 382, 386, 388, 420, 462, 502, 502, 517, 550, 572, 614, 614, 614, 734, 751], "ζ = 1/3*": [-45, 11, 73, 114, 121, 145, 147, 179, 181, 210, 262, 271, 280, 293, 335, 351, 378, 398, 444, 447, 491, 493, 564, 569, 590, 599, 609, 611, 736, 740], "ζ = 1/2": [-61, 60, 101, 121, 127, 141, 176, 176, 203, 209, 241, 271, 274, 278, 316, 364, 392, 426, 441, 451, 483, 501, 548, 564, 588, 597, 607, 613, 712, 735]}, "(0, 0, ζ)": {"ζ = 0": [-20, -20, 0, 0, 0, 63, 123, 123, 196, 257, 257, 288, 288, 358, 379, 382, 386, 386, 420, 462, 462, 502, 502, 517, 614, 614, 614, 614, 699, 751], "ζ = 3/8*": [-27, -27, 45, 45, 63, 70, 143, 143, 195, 254, 254, 291, 291, 353, 357, 383, 383, 395, 431, 464, 464, 501, 501, 515, 607, 607, 620, 620, 702, 751], "ζ = 3/4*": [31, 31, 68, 80, 80, 124, 177, 177, 198, 248, 248, 301, 301, 330, 349, 374, 374, 397, 454, 469, 469, 498, 498, 511, 604, 604, 623, 623, 711, 750], "ζ = 3/2": [93, 93, 93, 93, 112, 112, 225, 225, 225, 225, 266, 266, 338, 338, 338, 338, 368, 368, 485, 485, 485, 485, 496, 496, 613, 613, 613, 613, 736, 736]}}, "density_of_states": {"bin_width_cm-1": 40, "percent_of_modes": [1, 5, 7, 7, 6, 6, 4, 7, 7, 6, 3, 5, 7, 4, 7, 9, 0, 0, 6], "percent_imaginary": 2.9}, "mean_frequency_cm-1": null, "zero_point_energy_meV_per_atom": null, "vibrational_entropy_J_per_K_mol_atoms": null, "isochoric_heat_capacity_J_per_K_mol_atoms": null}, "structure": {"cell": {"a": 5.439, "c": 12.804}, "sites": [["Y", "6a", 0, 0, 0.25], ["Cr", "6b", 0, 0, 0], ["O", "18e", 0.4071, 0, 0.25]], "relaxed_in": "r²SCAN+U (U = 1 eV on Cr)", "starting_structure": "a calculated one from the Open Quantum Materials Database"}, "ground_state": {"method": "r²SCAN+U", "program": "our DFT code", "energy_above_hull_meV_per_atom": 60, "magnetic_order": "antiferromagnetic"}, "notes_on_the_results": {"notes": ["There are imaginary modes at 2 of the 4 wavevectors that were calculated. The lowest calculated mode is 81i cm⁻¹ at Γ. It has 46% of its kinetic energy on Y and 46% on O, and moves the atoms mostly along c. O moves furthest. So the crystal would distort at 0 K, unless zero-point motion prevents it. Heat can make such a structure stable, which harmonic phonons can't show.", "The optical frequencies at Γ are without the shift of the longitudinal modes, which takes none above the highest.", "The sums over the modes don't count as values, since they need every mode to be real. With every imaginary mode, which is 2.9% of all, taken as a real one of the same size, the sums over the zone give a mean frequency of 357 cm⁻¹, a zero-point energy of 66.4 meV per atom, and at 298 K an entropy of 21.1 and a heat capacity of 19.0 J/(K·mol of atoms). The lowest gap in the spectrum runs from 623 to 699 cm⁻¹.", "The forces are those of its calculated antiferromagnetic order at 0 K.", "The remaining notes are on the crystal's structure and ground state.", "The crystal lies 60 meV per atom above another structure of this formula, one from the Materials Project in space group Pnma."]}, "run_times": {"this_property": ["Our DFT code, r²SCAN+U single point (10 atoms, 6×6×6 k-mesh, spin-polarised): 24 s on 4 vCPUs (Intel Xeon).", "Our DFT code, r²SCAN+U single point, 29 runs (spin-polarised): from 17 s (10 atoms, 6×6×6 k-mesh) to 55 s (20 atoms, 108 k-points) on 16 vCPUs (Intel Xeon), summing to 18 min.", "Our DFT code, PBEsol+U single point, 2 runs (10 atoms, spin-polarised): 9 s (108 k-points) and 14 s (7×7×7 k-mesh) on 4 vCPUs (Intel Xeon).", "Our DFT code, PBEsol+U relaxation (10 atoms, 108 k-points, spin-polarised, 5 steps): 14 s on 4 vCPUs (Intel Xeon).", "Our DFT code, PBEsol+U single point with band energies, 2 runs (10 atoms, 7×7×7 k-mesh, spin-polarised): 15 s (bands at 22 k-points) and 23 s (bands at 92 k-points) on 4 vCPUs (Intel Xeon).", "Our DFT code, PBEsol+U DFPT permittivity and Born charges with their ground state (10 atoms, 5×5×5 k-mesh, further k-points of its own for the field's response, spin-polarised): 19 s on 16 vCPUs (Intel Xeon).", "phonopy, phonon spectrum and thermal properties from given force constants (10 atoms): 2 s on 4 vCPUs (Intel Xeon).", "phonopy, phonon density of states from given force constants (10 atoms): 2 s on 4 vCPUs (Intel Xeon).", "phonopy, phonon dispersion from given force constants (10 atoms): 1 s on 4 vCPUs (Intel Xeon).", "Together these used 5.0 vCPU-hours."]}}